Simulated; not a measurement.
{"formula": "BiB2O4F", "space_group": "P3_2", "property": "relaxed structure and formation energy", "method": {"name": "r²SCAN", "program": "dft", "known_error": "On oxides and halides in our tests, it missed measured formation enthalpies by 0.07 eV per atom and volumes by 1% on average. Its competing phases and elements may have used one too. Put on one zero, their energies agreed within 0.13 meV per atom in nine of ten, but about one magnetic run in fifty ended in another state."}, "notes": ["The values with spin–orbit coupling rest on a further run, with no atom moved. All the others leave it out. In our tests on four compounds of Pb, formation energies lay 0.12 eV per atom below measured enthalpies on average without the coupling, and 0.03 below with it.", "The hull is built from a list of measured and predicted phases of these elements, in the same method. Most of those were relaxed by a learned potential and then loosely by DFT, which in a few left the potential's cell as it was.", "Without spin–orbit coupling, which lowers free atoms of Tl, Pb, Bi and Po, the cohesive energy is too high.", "A label such as B1 counts that element's sites, in the structure's order.", "Our list of phases has no other structure of this formula, so none was compared.", "With spin–orbit coupling a gap in r²SCAN is usually too narrow, so it needn't be nearer the real one than the gap without."], "structure": {"cell": {"a": 6.722, "c": 6.47}, "sites": [["Bi", "3a", 0.0393, 0.4331, 0], ["B", "3a", 0.017, 0.3965, 0.4506], ["B", "3a", 0.0237, 0.9035, 0.0018], ["O", "3a", 0.0375, 0.0946, 0.886], ["O", "3a", 0.149, 0.5914, 0.3149], ["O", "3a", 0.1529, 0.3528, 0.6007], ["O", "3a", 0.3108, 0.1089, 0.6404], ["F", "3a", 0.5763, 0.1445, 0.9025]], "relaxed_in": "r²SCAN", "before_relaxation": {"source": "a measured one from the Crystallography Open Database", "space_group": "P3_2", "cell": {"a": 6.715, "c": 6.469}, "sites": [["Bi", "3a", 0.0402, 0.4336, 0], ["B", "3a", 0.0113, 0.3857, 0.4541], ["B", "3a", 0.0173, 0.9017, 0.0021], ["O", "3a", 0.0383, 0.0927, 0.8877], ["O", "3a", 0.1313, 0.5687, 0.3241], ["O", "3a", 0.1453, 0.3317, 0.5891], ["O", "3a", 0.3103, 0.1097, 0.6444], ["F", "3a", 0.5653, 0.1327, 0.9084]]}}, "values": {"formation_energy_eV_per_atom": -2.37, "energy_above_hull_meV_per_atom": 0, "cohesive_energy_eV_per_atom": 5.73, "band_gap_eV": 4.97, "gap_is_direct": false, "least_direct_gap_eV": 5.01, "density_g_per_cm3": 6.17, "volume_Å3_per_atom": 10.55, "magnetic_order": "none", "formation_energy_with_spin_orbit_eV_per_atom": -2.305, "band_gap_with_spin_orbit_eV": 4.06, "least_direct_gap_with_spin_orbit_eV": 4.1, "dimensions_of_bonding": 3, "is_polar": true, "nearest_neighbours_Å": {"B–F": 1.44, "B–O": 1.45, "Bi–O": 2.19}, "neighbours": {"Bi": "7 O (5 at 2.19 to 2.47 and 2 at 2.82 to 2.90 Å) and 1 F at 2.79 Å [1 more F at 3.05 Å]", "B1": "1 F at 1.44 Å and 3 O (1 at 1.45, 1 at 1.46 and 1 at 1.48 Å)", "B2": "4 O (2 at 1.45, 1 at 1.48 and 1 at 1.49 Å)", "O1": "2 B at 1.45 Å (120° apart) and 1 Bi at 2.39 Å", "O2": "1 B at 1.45 Å and 2 Bi at 2.19 and 2.25 Å", "O3 and O4": "2 B at 1.46 to 1.49 Å (123 to 124° apart) and 2 Bi (1 at 2.41 to 2.47 and 1 at 2.82 to 2.90 Å)", "F": "1 B at 1.44 Å and 1 Bi at 2.79 Å (B–F–Bi 158°)"}, "shortest_distances_of_other_pairs_Å": {"Bi–B": 2.92, "Bi–Bi": 3.8}, "lowest_mixture_of_other_formulas": [{"formula": "BiB3O6", "space_group": "Pca2_1", "share_of_atoms": 0.833, "formation_energy_eV_per_atom": -2.307, "structure_is_from": "the Materials Project"}, {"formula": "BiF3", "space_group": "Pnma", "share_of_atoms": 0.167, "formation_energy_eV_per_atom": -2.612, "structure_is_from": "the Materials Project"}], "energy_above_that_mixture_meV_per_atom": -12}, "measured": ["Measured at an unlisted temperature: a = 6.715 Å and c = 6.469 Å (Li et al., Chemistry of Materials 17, 4174, 2005; COD 4001736). The relaxed volume is 0.2% larger. In the measured cell, the relaxed fractional coordinates put every atom within 0.16 Å of its measured place. One B atom's 3 nearest O in the measured crystal lie at a mean of 1.41 Å, and in the relaxed one the same atoms lie at a mean of 1.46 Å. One B atom's nearest F in the measured crystal lies at 1.40 Å, and in the relaxed one those two lie 1.44 Å apart. Either the calculation or the measurement may be at fault, since published coordinates are often much less sure than the cell.", "Measured: band gap 4.43 eV (powder, 295 K, UV-Vis diffuse reflectance).", "Measured: volume 10.52 Å³/atom (diffraction)."], "notes_on_the_results": {"notes": ["DFT reaches this structure both by itself and after a learned potential has taken the relaxation's first steps. No distortion of lower symmetry was looked for, except any that an order of spins or orbitals brings, so the crystal may be unstable against one.", "Through its 7 O and 1 F, Bi shares edges with 2 Bi and 3 B, and corners with 2 Bi and 7 B. Through its 3 O and 1 F, B1 shares an edge with 1 Bi, and corners with 5 Bi and 2 B (B–O–B 123 to 124°). Through its 4 O, B2 shares edges with 2 Bi, and corners with 2 Bi and 4 B (B–O–B 120 to 124°).", "The formation energy is relative to rhombohedral Bi, α-rhombohedral B, O₂ molecules and F₂ molecules.", "The relaxed crystal is itself among the listed phases, one from the Materials Project, and the Materials Project or the COD lists a sample in its space group.", "No moments survive from a start with parallel spins.", "The band gap is indirect, from a point near k = (0.33, 0.33, 0.16) to a point near k = (0.45, −0.37, 0.43). The least direct gap lies at L. Here k is in the reciprocal axes of the conventional cell.", "Without spin–orbit coupling, a wide gap in r²SCAN of an oxide of Bi is typically within about 10% of the measured edge of absorption."]}, "run_times": {"relaxation_and_ground_state": ["r²SCAN single point, 3 runs (24 atoms): from 8 s to 12 s (both of those: 4×4×4 k-mesh, spin-polarised) on 16 vCPUs (AMD EPYC), summing to 29 s.", "r²SCAN single point (24 atoms, 3×3×3 k-mesh): 9 s on 4 vCPUs (AMD EPYC).", "r²SCAN relaxation (24 atoms, 4×4×4 k-mesh, 6 steps): 10 s on 16 vCPUs (AMD EPYC).", "r²SCAN relaxation (24 atoms, 3×3×3 k-mesh, 6 steps): 19 s on 4 vCPUs (AMD EPYC).", "r²SCAN single point with band energies, 3 runs (24 atoms, 4×4×4 k-mesh): from 8 s (bands at 21 k-points) to 11 s (bands at 68 k-points) on 16 vCPUs (AMD EPYC), summing to 29 s.", "r²SCAN+SOC single point with band energies, 2 runs (24 atoms, 3×3×3 k-mesh): 12 s (bands at 12 k-points) and 16 s (with a search for the band edges over many further k-points) on 16 vCPUs (AMD EPYC).", "Together these used 27 vCPU-minutes."]}}